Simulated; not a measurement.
{"what": "Modifying a surface, as before an etch: added N, on bare W(110)", "coverage": "12 N atoms in the cell, which is 14.2 per nm², or 1 for each (1×1) cell of the unreconstructed face", "series": "The coverage changes, through 1, 3, 4, 6, 9 and 12 in the cell.", "method": "Plane-wave PAW DFT in our DFT code, with a smooth cutoff centred on 570 eV, a shifted 4×4 mesh, a dipole correction, and Gaussian smearing of 0.2 eV, extrapolated to zero. Slabs and gases were relaxed in r²SCAN+rVV10. RPBE and rev-vdW-DF2 are single points on the r²SCAN+rVV10 structures and lattice, and of those only rev-vdW-DF2 has dispersion. The cell keeps the untreated lattice, so a modified layer can be strained. Energies have no zero-point, thermal or spin–orbit terms, and none is a barrier. Each slab's energy had a search for lower electronic states, spin-polarised ones included. Each gas is the lowest of a few shapes, in each functional's own lowest spin, which needn't be the measured ground state.", "starting_surface": "W₆₀, over 84.8 Å². The slab was cut from the bulk crystal, with 5 atomic layers. The lowest 2 are held at the bulk's places.", "search": "Basin hopping with short anneals, on the learned potentials PET-MAD-XS and PET-MAD-S (1.6), which have no spin, tried 20,510 structures, with the added atoms on the surface, in its bonds and beneath it. From the lowest, 400 more were tried on another learned potential. The lowest structures on like materials, at a lower coverage (repeated at other sites), at a neighbouring coverage (after a further search) and with other added elements were also tried here, first on a learned potential. The surface's own atoms could move, but none was added or lost. A structure didn't count if a molecule had come off, if two like added atoms had bonded, if one lay among the held atoms, or if it stood over 6 Å above the starting top. DFT calculated 20 of them and relaxed 11, with PET-MAD-S choosing the optimiser's steps. DFT ranked them without spin, apart from the few that had a search for lower states, and then tried 16 of the others again with spin. The lowest in this cell needn't be the real surface's form, nor one that it can reach.", "known_errors": "This kind's check against measurements passed for structures, and missed for energies and levels. In r²SCAN+rVV10, 25 bond lengths of adatoms on metals, Si and Ge were off by a mean 1.3% (0.03 Å), and the commonest site was right in all 30 layers, though for I on Ni(100) the lowest structure was a rebuilt one, and not the measured overlayer. It overbound H, O, Cl and I on metals by a mean 12% of the bond to the free atom (0.41 eV in 14 cases, against a mark of 8%), and by 28% in the four with a halogen. On those 14, rev-vdW-DF2 erred by 12% and RPBE by 5%. They take the lowest calculated coverage, which can be below the measured one. In r²SCAN+rVV10, eight changes of a work function, ionisation energy or electron affinity were off by a mean 38% (0.51 eV, against a mark of 25%), and 11 of 12 measured signs were right. The largest error was 87% (2.6 eV), for O on diamond, where the search found a rebuilt layer that the real surface needn't have. Against nine measured enthalpies of reactions among main-group gases, the bare electronic energies were off by a mean 2% (0.16 eV) in r²SCAN+rVV10, 8% in RPBE, 5% in rev-vdW-DF2 and 2% in HSE06. Against four of tungsten's fluorides, which also lack spin–orbit coupling, r²SCAN+rVV10 overbound by a mean 7% (0.9 eV). Removal energies haven't been checked against measurements, and aren't etch rates. They can jump by several eV between coverages, with how well the hole heals. Of about 1,600 whose remaining atoms another calculation also reached, a fifth were over 10% lower with the rest in its lowest known form. RPBE's removal energies can be far below the others'. In one test each on Si, TiN and HfO₂, relaxing the slabs in RPBE at its own volume raised them by 1, 5 and 19% (up to 0.65 eV), which closed under a fifth of that difference. A second search, twice as hard and from another seed, ended over 0.05 eV a cell above or below the first in 3 of 78 plain overlayers, and in 33 of 76 rebuilt layers. Those 33 differed by a median 3% of the mean reaction energy (0.04 eV), and four by over 10%. On the same structures and one k-point, VASP differed from our DFT code by a mean 0.7% in both 173 reaction energies (0.01 eV) and 100 removal energies (0.03 eV). Lower structures can still have been missed. A rebuilt layer's shift of levels depends on the structure that its search ended in, which all the methods share. In 76 such layers a second search moved it by a mean 22% (0.24 eV) in r²SCAN+rVV10, and by up to 2 eV, with a change of sign. It moved 78 plain overlayers' shifts by a mean 4%, and seven of those by 0.05 to 0.5 eV.", "lowest_structure_in_r²SCAN+rVV10": "Back bonds broken in the cell: 7. Added atoms that lie beneath a neighbour: 4. Atoms other than H, N, O, S and halogens that lie over 1.2 Å from the starting places that they best match: 2 W (up to 4.4 Å; 1 lifted by over 1.5 Å, and at most 2.2). New bonds among the surface's own atoms: 3 W–W.", "reaction_energies_eV (negative is downhill)": [{"reaction": "1/2 N₂(g) → N(surface)", "mean_from_the_starting_surface": {"r²SCAN+rVV10": -1.51, "RPBE": -0.92, "rev-vdW-DF2": -1.42}, "methods_on_its_sign": "they agree", "mean_from_9_to_12_in_the_cell": {"r²SCAN+rVV10": -0.85, "RPBE": -0.14, "rev-vdW-DF2": -0.78}}, {"reaction": "N(g) → N(surface)", "mean_from_the_starting_surface": {"r²SCAN+rVV10": -6.3, "RPBE": -5.98, "rev-vdW-DF2": -6.58}, "methods_on_its_sign": "they agree"}, {"reaction": "NH₃(g) → N(surface) + 3/2 H₂(g)", "mean_from_the_starting_surface": {"r²SCAN+rVV10": -0.51, "RPBE": -0.12, "rev-vdW-DF2": -0.58}, "methods_on_its_sign": "they agree"}], "taking_off_an_atom": {"about": "The energy to take one atom of the surface into the gas, alone or with ligands from within 5 Å. PET-MAD-S ranked up to 12 unlike atoms that have enough within that reach, mostly with only their own and the nearest others, and DFT relaxed what the easiest of those left behind. That had no further search, so each value is an upper bound on its reaction's energy in this cell. A lone atom was taken from a modified site. Bonds and moves are net changes, since a like atom can drop into the hole. Only these products were tried.", "from_this_surface": [{"leaves_as": "W(g)", "its_unpaired_electrons_in_r²SCAN+rVV10": 6, "energy_eV": {"r²SCAN+rVV10": 9.28, "RPBE": 8.16, "rev-vdW-DF2": 9.74}, "methods_on_the_sign": "they agree", "bonds_cut": {"W–W": 4, "W–N": 3}, "net_bonds_gained_by_the_rest": {"W–N": -2}, "atoms_tried": 12, "largest_move_of_the_rest_Å": 1.47}], "from_the_starting_surface": [{"leaves_as": "W(g)", "its_unpaired_electrons_in_r²SCAN+rVV10": 6, "energy_eV": {"r²SCAN+rVV10": 10.45, "RPBE": 9.5, "rev-vdW-DF2": 10.59}, "methods_on_the_sign": "they agree", "bonds_cut": {"W–W": 6}, "atoms_tried": 1, "largest_move_of_the_rest_Å": 0.06}]}, "the_modified_layer": {"about": "All in r²SCAN+rVV10, as means over each group. For the surface's own atoms, two numbers are the values before and after the modification. Bonds are judged by distance. A back bond joins two of the starting surface's atoms, other than H and terminal groups, and counts as broken once it's 25% longer or another atom has gone into it. ICOHP (more negative for a stronger covalent bond, and not a bond energy) and the bond order ICOBI come from our DFT code's own, still provisional projection, and compare only between bonds of the same elements. Bader's charges are left out where their basins are in doubt. Löwdin's depend on the projection, and show only trends.", "added_atoms": [{"atoms": "3 N, bonded to 4 W, with at least one of those over 0.6 Å above it", "height_over_those_Å": 0.64, "Bader_charge_e": -1.4, "Löwdin_charge_e": -0.69, "N–W": {"length_Å": 2.096, "range_Å": [1.92, 2.34], "ICOHP_eV": -4.56, "ICOBI": 0.62}}, {"atoms": "3 N, bonded to 3 W", "height_over_those_Å": 1.06, "Bader_charge_e": -1.32, "Löwdin_charge_e": -0.65, "N–W": {"length_Å": 1.992, "range_Å": [1.88, 2.09], "ICOHP_eV": -5.82, "ICOBI": 0.8}}, {"atoms": "3 N, bonded to 4 W", "height_over_those_Å": 0.68, "Bader_charge_e": -1.41, "Löwdin_charge_e": -0.7, "N–W": {"length_Å": 2.096, "range_Å": [1.9, 2.31], "ICOHP_eV": -4.53, "ICOBI": 0.61}}, {"atoms": "1 N, bonded to 6 W, with at least one of those over 0.6 Å above it", "height_over_those_Å": -0.1, "Bader_charge_e": -1.53, "Löwdin_charge_e": -0.76, "N–W": {"length_Å": 2.201, "range_Å": [2.03, 2.45], "ICOHP_eV": -3.24, "ICOBI": 0.4}}, {"atoms": "1 N, bonded to 2 W", "height_over_those_Å": 1.14, "Bader_charge_e": -1.28, "Löwdin_charge_e": -0.66, "N–W": {"length_Å": 1.876, "ICOHP_eV": -8.31, "ICOBI": 1.24}}, {"atoms": "1 N, bonded to 5 W", "height_over_those_Å": 0.48, "Bader_charge_e": -1.59, "Löwdin_charge_e": -0.71, "N–W": {"length_Å": 2.09, "range_Å": [1.97, 2.27], "ICOHP_eV": -4.19, "ICOBI": 0.51}}], "lowest_and_highest_added_atom_over_the_starting_top_Å": [-0.95, 2.93], "mean_distance_to_the_nearest_like_added_atom_Å": {"N": 2.73}, "the_surface's_atoms": [{"atoms": "4 W, bonded to 1 N of the added atoms", "rise_Å": -0.01, "Bader_charge_e": [0.07, 0.29], "change_of_Löwdin_charge_e": 0.08, "back_bonds_an_atom": {"before": 8.0, "kept": 7.5, "broken": 0.5, "new": {"W": 1.0}}, "kept_back_bonds": {"to": "W", "length_Å": [2.727, 2.785], "ICOHP_eV": [-2.35, -2.07], "ICOBI": [0.501, 0.433]}}, {"atoms": "2 W, bonded to 2 N of the added atoms", "rise_Å": 0.05, "Bader_charge_e": [0.0, 0.63], "change_of_Löwdin_charge_e": 0.3, "back_bonds_an_atom": {"before": 7.0, "kept": 6.0, "broken": 1.0, "new": {"W": 1.5}}, "kept_back_bonds": {"to": "W", "length_Å": [2.728, 2.82], "ICOHP_eV": [-2.44, -1.9], "ICOBI": [0.543, 0.416]}}, {"atoms": "6 W, bonded to 3 N of the added atoms", "rise_Å": 0.1, "Bader_charge_e": [-0.07, 1.13], "change_of_Löwdin_charge_e": 0.57, "back_bonds_an_atom": {"before": 6.0, "kept": 5.7, "broken": 0.3, "new": {"W": 2.0}}, "kept_back_bonds": {"to": "W", "length_Å": [2.716, 2.87], "ICOHP_eV": [-2.6, -1.55], "ICOBI": [0.622, 0.329]}}, {"atoms": "1 lifted W, bonded to 3 N of the added atoms", "rise_Å": 2.17, "Bader_charge_e": [-0.07, 1.54], "change_of_Löwdin_charge_e": 0.86, "back_bonds_an_atom": {"before": 6.0, "kept": 1.0, "broken": 5.0, "new": {"W": 3.0}}, "kept_back_bonds": {"to": "W", "length_Å": [2.739, 2.653], "ICOHP_eV": [-2.57, -2.13], "ICOBI": [0.607, 0.544]}}, {"atoms": "3 W, bonded to 4 N of the added atoms", "rise_Å": 0.1, "Bader_charge_e": [-0.07, 1.33], "change_of_Löwdin_charge_e": 0.66, "back_bonds_an_atom": {"before": 6.0, "kept": 5.7, "broken": 0.3, "new": {"W": 1.0}}, "kept_back_bonds": {"to": "W", "length_Å": [2.716, 2.841], "ICOHP_eV": [-2.6, -1.49], "ICOBI": [0.622, 0.311]}}, {"atoms": "1 W, bonded to 5 N of the added atoms", "rise_Å": 1.41, "Bader_charge_e": [-0.07, 1.95], "change_of_Löwdin_charge_e": 1.01, "back_bonds_an_atom": {"before": 6.0, "kept": 4.0, "broken": 2.0, "new": {"W": 1.0}}, "kept_back_bonds": {"to": "W", "length_Å": [2.738, 2.857], "ICOHP_eV": [-2.57, -1.1], "ICOBI": [0.608, 0.254]}}], "broken_back_bonds_in_the_cell": 7}, "levels_eV": {"work_function_before_and_after": {"r²SCAN+rVV10": [4.93, 4.85], "RPBE": [4.64, 4.61], "rev-vdW-DF2": [5.0, 5.04]}, "its_change": {"r²SCAN+rVV10": -0.08, "RPBE": -0.03, "rev-vdW-DF2": 0.04}}, "other_structures": {"others_that_r²SCAN+rVV10_relaxed_to_within_0.01_to_0.2_eV_a_cell": 4, "some_with_other_sites_or_bonds (which needn't be the next lowest)": [{"r²SCAN+rVV10_energy_above_this_one_eV_a_cell": 0.03, "added_atoms": "4 N bonded to 4 W; 4 N bonded to 4 W, with at least one of those over 0.6 Å above it; 3 N bonded to 3 W; 1 N bonded to 2 W. Broken bonds of the surface's own: 7. New ones: 3."}, {"r²SCAN+rVV10_energy_above_this_one_eV_a_cell": 2.28, "added_atoms": "6 N bonded to 3 W; 6 N bonded to 4 W. Broken bonds of the surface's own: 0. New ones: 6."}]}, "structure": {"about": "Relaxed in r²SCAN+rVV10, in Cartesian Å, and without its 36 deepest atoms.", "cell": [[10.485, 0.0, 0.0], [-3.813, 8.088, 0.0], [0.0, 0.0, 28.0]], "added": ["N 2.88 7.80 13.80", "N 5.53 6.02 12.37", "N 2.92 4.71 12.23", "N 5.60 2.78 12.08", "N 8.13 4.58 12.07", "N 2.74 1.80 12.02", "N 8.20 1.51 11.99", "N 0.19 3.37 11.98", "N 1.15 7.90 11.10", "N 0.01 0.05 11.03", "N -1.35 6.72 10.96", "N 6.43 1.45 9.92"], "others": ["W 3.71 6.30 13.05", "W 6.47 0.78 12.28", "W 7.16 6.06 11.16", "W 4.78 4.47 11.07", "W 1.94 3.44 11.02", "W 4.75 7.55 10.99", "W 7.30 3.23 10.96", "W 1.94 0.48 10.96", "W -0.62 4.83 10.92", "W 2.15 6.28 10.90", "W -0.67 1.97 10.90", "W 4.35 1.73 10.80", "W 6.21 5.39 8.81", "W 5.26 0.03 8.79", "W -3.80 8.07 8.76", "W 3.82 6.68 8.74", "W -1.37 6.71 8.74", "W 3.33 4.03 8.73", "W 8.08 1.31 8.72", "W -1.86 4.00 8.70", "W 0.97 5.37 8.67", "W 0.50 2.70 8.66", "W 2.84 1.33 8.62", "W 5.69 2.81 8.61"]}, "run_times": ["r²SCAN+rVV10 relaxation of the starting surface in our DFT code, with other functionals' single points (60 atoms): 1,754 s on 16 vCPUs (AMD EPYC).", "r²SCAN+rVV10 relaxations of a gas in our DFT code, with other functionals' single points, 5 runs (1 to 4 atoms): 29 to 565 s each on 8 vCPUs (AMD EPYC, Intel Xeon).", "relaxations with the treatment undone, on the learned potential PET-MAD-S (1.6): 23 s on 32 vCPUs (Intel Xeon).", "r²SCAN+rVV10 relaxations of the surfaces that products leave behind, in our DFT code, with other functionals' single points, 2 runs (59 to 71 atoms): 633 to 2,065 s each on 32 vCPUs (AMD EPYC).", "basin hopping on the learned potentials PET-MAD-XS and PET-MAD-S (1.6), 3 runs (72 atoms): 1,013 to 1,253 s each on 16 vCPUs (Intel Xeon).", "random changes to structures, with no calculation, 2 runs: 6 s each on 4 vCPUs (Intel Xeon).", "relaxations with a learned potential, and not DFT, 5 runs (72 atoms): 1 to 28 s each on one shared H100.", "r²SCAN+rVV10 relaxations of a coverage's candidates in our DFT code, with other functionals' single points, 2 runs (72 atoms): 6,755 to 8,891 s each on 32 vCPUs (Intel Xeon)."]}